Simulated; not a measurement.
{"formula": "Sc6Fe2In", "space_group": "Immm", "property": "magnetic ground state among collinear orders", "method": {"name": "r²SCAN", "program": "dft", "known_error": "On metals of V to Ni other than oxides and halides in our tests, it told rightly whether a magnet has a net moment or is an antiferromagnet in 82 of 96, made strong magnets' net moments 14% too large on average, and gave moments to 13 of 22 that have no magnetic order. Its competing phases and elements may have used any of our builds. Put on one zero, their energies agreed within 0.13 meV per atom in nine of ten, but about one magnetic run in fifty ended in another state."}, "notes": ["The moments are spins alone, and a site's is that within a sphere whose radius is about 0.4 of its atom's shortest bond.", "A label such as Sc1 counts that element's sites, in the structure's order.", "Moments that are too large can reverse the polarisation's sign, as they do in iron.", "r²SCAN puts the magnetic metals Cr, Fe and Co too low in energy beside many of their compounds, so one that has been made can seem unstable, most of all where that element is among its competing phases.", "In our tests r²SCAN made most magnetic metals' net moments too large, a few by over half. A weak moment can be several times too large, and even a large one may not be real."], "caution": "Some of these results are doubtful; see the notes after them.", "structure": {"cell": {"a": 8.944, "b": 8.924, "c": 9.482}, "sites": [["Sc", "8l", 0, 0.286, 0.239], ["Sc", "8m", 0.2046, 0, 0.1868], ["Sc", "8n", 0.2856, 0.3106, 0], ["Fe", "4g", 0, 0.1256, 0], ["Fe", "4i", 0, 0, 0.3847], ["In", "2b", 0, 0.5, 0.5], ["In", "2d", 0.5, 0, 0.5]], "relaxed_in": "r²SCAN", "starting_structure": "a calculated one from the Alexandria database"}, "values": {"magnetic_order": "ferromagnetic", "kind_of_order_is_decided_in_this_method": true, "net_moment_μB_per_formula_unit": 1.32, "magnetisation_T": 0.082, "site_moments_μB": {"Sc1": -0.18, "Sc2": -0.28, "Sc3": -0.3, "Fe1": 2.23, "Fe2": 2.04}, "spin_polarisation_at_fermi_level_percent": -5, "list_of_orders": [{"order": "parallel spins", "energy_meV_per_magnetic_atom": 0}, {"order": "spins opposed in none of the Fe2–Fe2 pairs at 2.19 Å, none of the Fe1–Fe2 pairs at 3.82 Å, half at 5.69 Å and none of the Fe1–Fe1 pairs at 6.68 Å", "energy_meV_per_magnetic_atom": 9.4}, {"order": "spins opposed in none of the Fe2–Fe2 pairs at 2.19 Å, none of the Fe1–Fe2 pairs at 3.82 Å, half at 5.69 Å and all of the Fe1–Fe1 pairs at 6.68 Å", "energy_meV_per_magnetic_atom": 14.4}, {"order": "spins opposed in all of the Fe2–Fe2 pairs at 2.19 Å, none of the Fe1–Fe2 pairs at 3.82 Å, half at 5.69 Å and all of the Fe1–Fe1 pairs at 6.68 Å", "energy_meV_per_magnetic_atom": 83}]}, "ground_state": {"method": "r²SCAN", "program": "dft", "energy_above_hull_meV_per_atom": 56}, "notes_on_the_results": {"notes": ["By their coarse meshes of k-points, the list's energies can be several meV off.", "The polarisation is averaged over about 0.1 eV, and is negative since it favours the minority spin.", "The opposed moments on Sc are too small to count in the order's name, and over 0.5 μB they would make it ferrimagnetic.", "This is the lowest state found from 25 collinear starts. The list's distances and energies, per Fe, are from rougher runs with fewer k-points, on the structure relaxed from parallel spins. With the two compared states relaxed and with the full k-points, the best other state of short period (spins opposed in none of the Fe2–Fe2 pairs at 2.19 Å, none of Fe1–Fe2 at 3.82 Å, half at 5.69 Å and all of Fe1–Fe1 at 6.68 Å) lies 12.3 meV per Fe higher. An order that turns over less often, as with two layers up and two down, or unevenly, as with one spin in four, lies closer to parallel spins, at +7.9 meV per Fe with the full k-points, but isn't counted as the best other state. The list leaves out further states, from +19.3 up."]}}